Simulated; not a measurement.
{"step": "H2O2* + O* → OOH* + OH*", "face": "Mo(110)", "about": "Part of a network of reactions for the thermal atomic layer deposition of Mo on itself. The slab was cut from the crystal at rev-vdW-DF2's lattice (a = 3.149 Å), and is 6.7 Å thick, with its lowest 50% of atoms held. In rev-vdW-DF2's tests of this slab with Cl, CO and an adatom, a finer k-mesh than the energies' moved an energy of adsorption by up to 0.03 eV (1.5%), a wider cell (where the site was the same) by 0.02 eV (0.8%), and more held layers by 0.02 eV (0.9%), where the percentages are of those energies' mean size. ", "method": "Plane-wave PAW DFT in our DFT code. rev-vdW-DF2 made the structures and vibrations, from starts that learned potentials proposed, and r²SCAN+rVV10, optB88-vdW and RPBE are single points on those structures. optB88-vdW is close kin to rev-vdW-DF2, so their agreement shows little, and RPBE has no dispersion, so it binds large fragments too weakly. A star marks what is adsorbed. Each fragment is alone in its cell on a clean face, where a film that grows is crowded and rough. Energies are electronic, with no zero-point energy unless they say so. The slab is Mo64, with its lowest 32 atoms held, in a cell of 1.12 nm² by 22.5 Å, with a dipole correction. Its k-mesh is 2×2 shifted for structures and 3×3 for energies, which are extrapolated from a Gaussian smearing of 0.2 eV. Each energy had a search for lower electronic states. rev-vdW-DF2's also tested for a magnet, and the other methods have spin only where it found one. Wavenumbers are with the slab held still, so by the reduced mass the stretch of a bond to one of its atoms is too low, by up to about half where that atom is much the lighter. Reactants and products are each at their lowest found, and apart, from runs that aren't among those timed here. Atoms count as bonded within 1.22 times the sum of their covalent radii plus 0.1 Å, and hollows of different stacking aren't told apart.", "search": "The learned potential PET-MAD began 36 scans and 80 guesses with the bonds half made, and refined the lowest. Another learned potential climbed from 32 copies of the lowest tops. DFT tried 3 of the lowest paths, and a lower one may exist. Moves between sites and conformers are taken to be faster than the step. One calculator jumped between all these structures, which is the likely cause of any warning on its trajectory's energy.", "known_errors": ["Against 15 barriers of small molecules on Ru, Rh, Ir and NiAl, derived from measurements (three are those of functionals that match molecular beams, one of them RPBE), the mean absolute error was 0.41 eV (46% of the mean size) in rev-vdW-DF2, 0.50 (55%) in r²SCAN+rVV10, 0.35 (39%) in optB88-vdW and 0.16 (18%) in RPBE. On average rev-vdW-DF2 put the 7 from the gas 0.56 eV (77%) too low, the 5 splittings on the surface 0.29 eV (31%) too low and the 3 recombinations 0.28 eV (22%) too high. In rev-vdW-DF2, 29 differences between them of over 0.2 eV (0.87 on average) were 58% off, and 86% had the right sign. So rev-vdW-DF2 missed our pass mark (0.2 eV and 25%, with differences under 50% off and 85% right in sign). RPBE met it. Trends between faces are barely tested. No measured case had a halogen, a precursor or a large ligand, or was on Mo or a silicide.", "A random 162 steps were searched again on PET-MAD alone, about three times as hard and from another seed. In rev-vdW-DF2 its top was over 0.1 eV lower (about 14% of a typical barrier) in 24, and that much higher in 11. Only 10 of the lower ones were converged saddles that lead to the products, and those were at most 0.5 eV lower.", "As a test of the program alone, VASP made r²SCAN+rVV10 single points on the same structures for 1099 steps of smaller fragments without spin. Its barriers differed from our DFT code's by a mean 0.004 eV (0.6% of their mean size), and by at most 0.03."], "outcome": "On the lowest proposed path DFT couldn't converge this step's saddle, so the barrier is only an estimate, which may be too high or too low. The top is no stationary point: DFT relaxed it with its reacting coordinates held where PET-MAD's path was highest, and with springs on any other bond within the adsorbate that was about to part. ", "in_rev-vdW-DF2": {"apart": {"O*": "O to 3 Mo", "OH*": "O to 3 Mo"}, "at_the_top": {"bonds_to_the_slab_Å": {"O1–Mo(s)": [2.27], "O5–Mo(s)": [2.01, 2.04, 2.05]}, "own_bonds_Å": {"O1–H2": 0.99, "O1–O3": 1.48, "O3–H4": 0.99}, "bader_charge_e": -1.19, "bader_charges_e": {"O1": -0.64, "H2": 0.53, "O3": -0.53, "H4": 0.5, "O5": -1.05}, "work_function_eV": {"clean": 4.84, "with_it": 5.02}, "d_band_centre_of_the_bonded_atoms_when_clean_eV": -0.21, "largest_move_of_a_slab_atom_Å": 0.2, "wavenumbers_cm-1": "110i 34 104 147 253 295 338 393 512 561 638 1182 1327 3268 3292", "structure_Å": "O1 0.00 0.00 2.29; H2 -0.77 0.62 2.29; O3 0.97 0.66 3.20; H4 1.40 1.28 2.57; O5 0.29 -2.29 1.23; Mo(s) 0.68 -0.56 0.20; Mo(s) -1.15 -3.09 0.08; Mo(s) 1.66 -3.19 0.02"}}, "notes": ["H2O2* has no energy, as it relaxed to 2 OH*.", "OOH* has no energy, as it relaxed to OH* + O*."], "run_times": ["a search for a fragment's poses with the learned potential PET-MAD (68 atoms): 184 s on 16 vCPUs (AMD EPYC).", "a search for a step's saddles with the learned potential PET-MAD (69 atoms): 4,434 s on 16 vCPUs (Intel Xeon).", "rev-vdW-DF2 search for a saddle and its ends in our DFT code, with the learned potential PET-MAD choosing the steps, 2 runs (69 atoms): 155 to 2,004 s each on 16 vCPUs (AMD EPYC).", "rev-vdW-DF2 relaxation of a slab in our DFT code (64 atoms): 29 s on 16 vCPUs (AMD EPYC).", "rev-vdW-DF2 single point on a slab in our DFT code, with a search for lower electronic states, 3 runs (64 to 69 atoms): 19 to 380 s each on 16 vCPUs (AMD EPYC).", "r²SCAN+rVV10 single point on a slab in our DFT code, with a search for lower electronic states, 2 runs (64 to 69 atoms): 120 to 123 s each on 16 vCPUs (AMD EPYC).", "optB88-vdW single point on a slab in our DFT code, with a search for lower electronic states, 2 runs (64 to 69 atoms): 37 to 49 s each on 16 vCPUs (AMD EPYC).", "RPBE single point on a slab in our DFT code, with a search for lower electronic states, 2 runs (64 to 69 atoms): 32 to 60 s each on 16 vCPUs (AMD EPYC, Intel Xeon).", "searches for saddles and their ends with a learned potential, and not DFT (69 atoms): 27 s on one shared H100.", "rev-vdW-DF2 force constants of an adsorbate by finite differences in our DFT code (69 atoms): 584 s on 16 vCPUs (Intel Xeon)."]}